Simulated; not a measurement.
{"formula": "Hf4NbGa3", "space_group": "I4/mcm", "property": "electric field gradients and quadrupole couplings", "method": {"name": "r²SCAN", "program": "dft", "known_error": "In our tests on 74 crystals, none a known magnet or with a U, 83 quadrupole couplings lay typically 10% from the measured ones, but small ones can be far off, and in four salts with nearly degenerate d orbitals Fe's Mössbauer splittings were mostly 1.6 to 3 times too large."}, "notes": ["The gradients are for atoms at rest. Vzz is the tensor's principal value of largest size. A coupling is the size of eQVzz/h, for the isotope's tabulated quadrupole moment Q (Stone, IAEA, INDC(NDS)-0833, 2021). A site's number counts its element's sites in the structure's order.", "Spin–orbit coupling is left out, which can move the gradients at and beside Hf. In our tests it moved some heavy elements' by next to nothing, and Bi's in Bi₂Se₃ by over half.", "The gradients are those of the magnetic state, whose order, uneven filling of the orbitals or slight distortion can give a site a gradient or an asymmetry that the structure's symmetry forbids. Where it makes a site's atoms differ, the largest is given. An NQR line leaves out the hyperfine field of that order, which would split it."], "caution": "Some of these results are doubtful; see the notes after them.", "values": {"sites": {"Hf": {"Vzz_1e21_V_per_m2": -5.28, "asymmetry": 0.4, "isotope": "177Hf", "quadrupole_coupling_size_MHz": 431, "highest_NQR_line_MHz": 90.8}, "Nb": {"Vzz_1e21_V_per_m2": 7.86, "asymmetry": 0.0, "isotope": "93Nb", "quadrupole_coupling_size_MHz": 60.8, "highest_NQR_line_MHz": 10.1}, "Ga1": {"Vzz_1e21_V_per_m2": 6.0, "asymmetry": 0.0, "Vzz_axis": "along c (towards a neighbouring Ga)", "isotope": "69Ga", "quadrupole_coupling_size_MHz": 24.8, "highest_NQR_line_MHz": 12.4}, "Ga2": {"Vzz_1e21_V_per_m2": 3.27, "asymmetry": 0.96, "Vzz_axis": "along c", "isotope": "69Ga", "quadrupole_coupling_size_MHz": 13.5, "highest_NQR_line_MHz": 7.73}}}, "structure": {"cell": {"a": 10.624, "c": 5.296}, "sites": [["Hf", "16k", 0.079, 0.2202, 0], ["Nb", "4b", 0, 0.5, 0.25], ["Ga", "4a", 0, 0, 0.25], ["Ga", "8h", 0.1611, 0.6611, 0]], "relaxed_in": "r²SCAN", "starting_structure": "a guess, made by putting other elements into another crystal's structure, and relaxing or resizing it with learned potentials"}, "ground_state": {"method": "r²SCAN", "program": "dft", "energy_above_hull_meV_per_atom": 25, "magnetic_order": "ferrimagnetic", "kind_of_order_is_decided_in_this_method": false}, "notes_on_the_results": {"notes": ["By Löwdin's projections, Ga1's p orbital along the axis of Vzz holds 0.72 electrons, and the two across it 0.94 each on average; Ga2's p orbital along the axis of Vzz holds 0.87 electrons, and the two across it 0.89 each on average. These counts move charge from anions to cations, so they compare only between sites with like neighbours, and to about 0.03 electron. In our tests such counts followed large changes of a gradient, but not always those of about 10%.", "At Hf and Nb, a coarser mesh of k-points may change the gradient by up to a quarter, or by 0.04 × 10²¹ V/m² where it is small.", "Where the asymmetry is near 1, Vzz's sign and axis say little.", "The remaining notes are on the crystal's structure and ground state.", "The magnetic order is undecided, since the lowest states are too close to rank with confidence. DFT often gives a metal weak moments that the real one lacks, so this one's may not be real."]}, "run_times": {"this_property": ["r²SCAN single point with electric field gradients, 2 runs (16 atoms, spin-polarised): 74 s (320 k-points) and 3.6 min (648 k-points) on 16 vCPUs (Intel Xeon).", "r²SCAN single point (16 atoms, 320 k-points, spin-polarised): 2.1 min on 16 vCPUs (Intel Xeon).", "Together these used 1.8 vCPU-hours."]}}